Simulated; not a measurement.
{"formula": "MnIr0.5Pd0.5", "space_group": "P4/mmm", "property": "random alloy", "of": {"alloy": "MnIr1-xPdx", "x": 0.5}, "method": {"name": "r²SCAN on a special quasirandom cell of 64 atoms, at 0 K and without the entropy of mixing", "program": "The DFT code, and icet 4.0 for the arrangement", "known_error": "We have no test on such alloys, and in our tests on eight alloys of two metals, the mixing energy missed the measured or fitted one by 17 meV per atom on average, and by 48 in Cu–Au."}, "notes": ["The cell's spins were started in the antiferromagnetic order that was found for MnPd. No other start was tried, so a lower state may exist, and a real alloy's spins may be disordered. The mixing energy is taken from each end member's own lowest state, which for MnIr is antiferromagnetic.", "In our tests on metals, r²SCAN made strong magnets' moments 14% too large on average, and gave moments to many that have no magnetic order, which can also shift a mixing energy.", "The distances are means over each shared site's 12 nearest atoms."], "values": {"mixing_energy_meV_per_atom": 46.4, "interaction_parameter_eV_per_shared_site": 0.372, "formation_energy_eV_per_atom": -0.461, "net_spin_moment_μB_per_atom": 0.0, "mean_sizes_of_spin_moments_in_atomic_spheres_μB": {"Mn": 3.85}, "density_g_per_cm3": 11.96, "volume_Å3_per_atom": 14.18, "volume_above_vegards_law_percent": 0.5, "mean_nearest_neighbour_distances_Å": {"Mn–Ir": 2.68, "Mn–Pd": 2.69, "Ir–Ir": 2.75, "Ir–Pd": 2.81, "Pd–Pd": 2.8}}, "structure": {"cell": {"a": 2.792, "c": 3.638}, "sites": [["Mn", "1a", 0, 0, 0], [{"Ir": 0.5, "Pd": 0.5}, "1d", 0.5, 0.5, 0.5]], "relaxed_in": "r²SCAN", "starting_structure": "one between the relaxed MnIr and MnPd, both begun in the structure of MnIr, which is a measured one from the Crystallography Open Database"}, "ground_state": {"method": "r²SCAN", "program": "dft", "energy_above_hull_meV_per_atom": 46}, "notes_on_the_results": {"notes": ["The mixing energy takes the end members on the cell's own k-points, and would be 46.3 meV per atom with them on their usual meshes. In our tests on small cells of metals, the k-points left errors of up to 4 meV per atom in the mixing energy.", "The structure is the supercell's average, in MnIr's symmetry, and the atoms lie up to 0.07 Å from its sites. A learned potential took the relaxation's first steps, and DFT finished it.", "The formation energy is relative to antiferromagnetic δ-Mn (lower in r²SCAN than its usual form), fcc Ir and fcc Pd (ferromagnetic in r²SCAN, unlike the real metal; the moments lower that metal by about 10 meV per Pd atom)."]}, "run_times": {"this_property": ["r²SCAN single point, 23 runs (spin-polarised): from 5 s (2 atoms, 360 k-points) to 12 s (4 atoms, 1,458 k-points, light settings) on 4 vCPUs, summing to 3.2 min.", "r²SCAN single point (8 atoms, 800 k-points, spin-polarised, light settings): 12 s on 16 vCPUs (AMD EPYC).", "r²SCAN relaxation, 7 runs (spin-polarised): from 9 s (2 atoms, 3,168 k-points, 5 steps) to 25 s (2 atoms, 7,260 k-points, 4 steps) on 4 vCPUs, summing to 1.8 min.", "r²SCAN relaxation, 6 runs (spin-polarised): from 12 s (8 atoms, 375 k-points, 2 steps) to 22 s (8 atoms, 375 k-points, 7 steps) on 16 vCPUs (AMD EPYC), summing to 92 s.", "r²SCAN single point (2 atoms, 2,560 k-points, spin-polarised, light settings): 8 s on 4 vCPUs (AMD EPYC).", "r²SCAN single point with band energies (4 atoms, 3,744 k-points, bands at 354 k-points, spin-polarised): 6 s on 16 vCPUs (AMD EPYC).", "r²SCAN single point with density of states (4 atoms, 2,662 k-points, spin-polarised): 16 s on 4 vCPUs (AMD EPYC).", "r²SCAN+SOC single point with density of states (4 atoms, 2,662 k-points): 66 s on 16 vCPUs (AMD EPYC).", "The learned potential PET-OMat, first guess at the structure, which DFT may not use (2 atoms): 7 s on 4 vCPUs (Intel Xeon).", "r²SCAN single point, 25 runs (spin-polarised): from 5 s (2 atoms, 360 k-points) to 64 s (4 atoms, 1,920 k-points) on 4 vCPUs (AMD EPYC), summing to 6.0 min.", "r²SCAN single point (64 atoms, 120 k-points, spin-polarised): 11 min on 16 vCPUs (AMD EPYC).", "r²SCAN relaxation, 7 runs (spin-polarised): from 11 s (4 atoms, 640 k-points, 4 steps) to 23 s (2 atoms, 2,880 k-points, 6 steps) on 4 vCPUs (AMD EPYC), summing to 1.9 min.", "r²SCAN relaxation, 7 runs (spin-polarised): from 11 s (4 atoms, 640 k-points, 6 steps) to 6.8 min (64 atoms, 48 k-points, 3 steps) on 16 vCPUs (AMD EPYC), summing to 8.4 min.", "r²SCAN single point with band energies (4 atoms, 3,528 k-points, bands at 328 k-points, spin-polarised): 9 s on 16 vCPUs (AMD EPYC).", "The learned potential PET-OMat, relaxations of the shaken end members, with the choice of their supercell (64 atoms): 16 s on 4 vCPUs (Intel Xeon).", "icet and the learned potential PET-OMat, search for a special quasirandom structure, and its relaxation to start DFT from (64 atoms): 29 s on 4 vCPUs (Intel Xeon).", "r²SCAN relaxation, unconverged (64 atoms, 48 k-points, spin-polarised, 6 steps): 8.4 min on 16 vCPUs (AMD EPYC).", "Together these used 9.2 vCPU-hours.", "Of these, the runs added for a random alloy's supercell (methods run: r²SCAN, a learned potential) used 8.9 vCPU-hours.", "A calculation may also rest on runs that weren't added for it.", "Its runs, timed or not, include those on its pure end members."]}}